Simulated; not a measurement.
{"formula": "CsBF4", "space_group": "Pnma", "property": "point defect", "of": {"defect": "Sr on Cs's site"}, "method": {"name": "r²SCAN supercell at one k-point, searched from several starting structures in PBEsol, corrected for its size, and set against HSE06's band edges", "program": "VASP 6.6.1, with our DFT code for the band edges and the permittivity, and pydefect 0.10.1 for the correction"}, "notes": ["Charges from +1 to −1 were calculated, in a supercell of 48 atoms whose images lie 9.5 Å apart. There, at one mean-value k-point, away from Γ, VASP relaxed twelve defect structures with PBEsol, and then, with r²SCAN, the best at each charge that the defect held. A relaxation stops, often at its first step in the second functional, once it is predicted to gain under 4 meV more in the first or 8 meV in the second, and that gain is counted. One that runs out of steps may have up to 50 meV left. The size correction (after Kumagai and Oba) uses a static permittivity of 4.2 to 5.4 by axis.", "The remaining notes are on the crystal's structure and ground state.", "The gap of a halide in r²SCAN is typically 25 to 35% too narrow, by our tests."], "caution": "Some of these results are doubtful; see the notes after them.", "values": {"host_band_gap_eV": 10.04, "stable_charges": [1, 0], "further_charges_may_be_stable": true, "transition_levels": [{"charges": "+1/0", "above_valence_band_eV": 8.56, "below_conduction_band_eV": 1.48, "kind": "electron localised at the defect"}], "formation_energy_with_fermi_level_at_valence_band_top_eV": {"+1": -5.7, "0": 2.87, "-1": 13.54}, "formation_energy_with_fermi_level_in_mid_gap_eV": -0.68, "growth_for_these_energies": {"favours_the_defect": "most", "chemical_potentials_from_elements_at_0_K_eV": {"Sr": -4.2, "Cs": -2.52}, "in_equilibrium_with": ["elemental B", "solid SrF₂ from the Materials Project", "solid Sr(BF₄)₂"]}, "unpaired_electrons": {"+1": 0, "0": 1}, "capture_of_a_carrier": {"charge_before": 0, "captures": "hole", "zero_phonon_line_eV": 8.56, "relaxation_energy_eV": 1.43, "mean_phonon_energy_meV": 45, "huang_rhys_factor": null, "classical_barrier_to_nonradiative_capture_eV": 8.89, "emission_peak_if_radiative_eV": 7.13, "emission_width_at_300_K_eV": 0.71}}, "structure": {"cell": {"a": 9.73, "b": 5.702, "c": 7.653}, "sites": [["Cs", "4c", 0.1967, 0.25, 0.1559], ["B", "4c", 0.0406, 0.25, 0.7047], ["F", "4c", 0.1237, 0.25, 0.556], ["F", "4c", 0.4013, 0.25, 0.8405], ["F", "8d", 0.0693, 0.0494, 0.806]], "relaxed_in": "r²SCAN", "starting_structure": "a measured one from the Crystallography Open Database"}, "ground_state": {"method": "r²SCAN", "program": "our DFT code", "energy_above_hull_meV_per_atom": 0, "magnetic_order": "none"}, "notes_on_the_results": {"notes": ["Aligned by the mean electrostatic potential, HSE06's valence-band top lies 1.15 eV below r²SCAN's, and its conduction-band bottom 0.16 eV above r²SCAN's, whose gap is 8.74 eV with the supercell's settings. Unless it is said below, a deep level stays put while those edges move, so its depth changes by that edge's shift.", "At the level (+1/0) the electron is localised on a single Sr (one with 9 F neighbours). Its energy is taken from the orbital that it fills, in the distorted cell with that orbital empty, since r²SCAN would spread it out, and moves with the conduction-band bottom from r²SCAN to HSE06. It isn't known whether the defect can turn negative, since no starting structure put a second electron into the first one's distortion.", "At a charge of +1, it has 10 F at 2.55 to 3.26 Å, where Cs had 12 F at 3.07 to 3.43 Å (of which 2 F are now 3.76 to 3.91 Å away), and lies 0.4 Å off the site, and 7 F atoms have moved 0.6 to 0.8 Å towards the defect's site. At a charge of 0 the defect has the localised electron. 71% of its orbital is on one Sr. The Sr's 9 bonds to F, of 2.55 to 3.00 Å, lengthen by between 0.02 and 1.03 Å. The Sr moves 0.57 Å relative to those neighbours.", "At a charge of −1 it or the atoms near it can rearrange, but the best such structure that was found misses being stable by 0.63 eV where it comes nearest: it has 5 F at 2.53 to 3.52 Å, where Cs had 12 F at 3.07 to 3.43 Å (of which 7 F are now 3.66 to 4.58 Å away), and lies 0.9 Å off the site, and one F atom has moved 1.2 Å away from the defect's site.", "At a charge of 0 the defect can capture a hole from the valence-band top, which frees 8.56 eV. The atoms then move, by 10.7 amu^½ Å in mass-weighted distance, and give 1.43 eV to phonons, so the emission peaks at 7.13 eV. Of that relaxation, 0.61 eV is the correction for the cell's size, mostly for the ions' polarisation beyond it. The motion and its forces are only those within the cell. By the forces that set off that motion, the phonons' mean energy is 45 meV, and so the Huang–Rhys factor is 32. That makes the band 0.60 eV wide at half its height in the cold, and 0.71 eV at 300 K. The two states' parabolas cross 8.9 eV up, which is the classical barrier to capture without light. Any error in HSE06's gap passes into these energies. Stiff modes rule the phonons' mean energy, and far softer ones the atoms' motion, so that Huang–Rhys factor can't be trusted. The hole is taken from its band's edge, though by this method it first traps itself in this crystal, by 1.95 eV, which would lower the zero-phonon line by as much. In our tests in GaN, this method's emission peaks were 0.15 to 0.9 eV too low.", "At a charge of −1 at least one starting structure didn't settle, or rearranged the whole cell, and is left out.", "F₂ is taken as no richer than at 1000 K and 1 bar, and all else is at 0 K. With the Fermi level less than 5.70 eV above the valence-band top its energy is below zero, so it would form until it had pushed the Fermi level back.", "Only the nearest neighbours are listed, so longer bonds may be left out. HSE06 often makes so wide a gap too narrow, by a few tenths of an eV or, in the widest, by over 2 eV, so levels may lie further from one edge or both than is given, and one just inside the true gap may be missed. The edges' error also passes into the formation energies of charged states, and of those with a shallow or localised carrier.", "The remaining notes are on the crystal's structure and ground state.", "Learned potentials relaxed some other structures of this formula and put them higher, and DFT didn't calculate them, so one may still be lower."], "on_the_method": {"known_error": "Twenty donors' levels were 0.15 eV from measured ones on average, but the seven deeper than 0.1 eV were 0.4 off and the worst 1.4; formation energies were 0.5 eV off for Schottky and Frenkel pairs, nearly all in halides, and a like calculation of neutral oxygen vacancies was 0.8 eV off."}}, "run_times": {"this_property": ["Our DFT code, r²SCAN single point (24 atoms, 24 k-points): 24 s on 4 vCPUs (Intel Xeon).", "Our DFT code, HSE06 single point (24 atoms, 18 k-points): 45 s on 16 vCPUs (AMD EPYC).", "Our DFT code, r²SCAN single point with band energies (24 atoms, 54 k-points, bands at 4 k-points): 34 s on 4 vCPUs (Intel Xeon).", "Our DFT code, r²SCAN DFPT Γ-point phonons, permittivity and Born charges with their ground state (24 atoms, 24 k-points, further k-points of its own for the field's response): 32 s on 16 vCPUs (AMD EPYC).", "pydefect, finite-size charge corrections, 14 runs: 2 to 3 s each on 4 vCPUs (AMD EPYC), summing to 29 s.", "Its runs, timed or not, include those on the perfect crystal, and any on an element, but not those behind its hull of competing phases."]}}